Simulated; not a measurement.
{"formula": "Y5Ni6", "space_group": "Cmmm", "property": "relaxed structure and formation energy", "method": {"name": "r²SCAN", "program": "dft", "known_error": "On alloys and other crystals with few anions or none in our tests, it missed measured formation enthalpies by 0.05 eV per atom and volumes by 1.5% on average. Its competing phases and elements may have used any of our builds. Put on one zero, their energies agreed within 0.13 meV per atom in nine of ten, but about one magnetic run in fifty ended in another state."}, "notes": ["A learned potential took the relaxation's first steps, and DFT finished it. No distortion of lower symmetry was looked for, except any that an order of spins or orbitals brings, so the crystal may be unstable against one.", "The hull is built from a list of measured and predicted phases of these elements, in the same method. Most of those were relaxed by a learned potential and then loosely by DFT, which in a few left the potential's cell as it was.", "In our tests the cohesive energies of 22 transition metals missed by 0.4 eV per atom on average, and a compound carries its elements' errors in proportion.", "The states at the Fermi level are averaged over about 0.1 eV.", "A label such as Y1 counts that element's sites, in the structure's order.", "The formation energy is relative to hcp Y (ferromagnetic in r²SCAN, unlike the real metal; the moments lower that metal by about 40 meV per Y atom) and ferromagnetic fcc Ni.", "Our list of phases has no other structure of this formula, so none was compared."], "structure": {"cell": {"a": 3.972, "b": 27.673, "c": 3.859}, "sites": [["Y", "2a", 0, 0, 0], ["Y", "4i", 0, 0.3863, 0], ["Y", "4j", 0, 0.1968, 0.5], ["Ni", "4i", 0, 0.2756, 0], ["Ni", "4j", 0, 0.0871, 0.5], ["Ni", "4j", 0, 0.4589, 0.5]], "relaxed_in": "r²SCAN", "before_relaxation": {"source": "a calculated one from the Alexandria database", "space_group": "Cmmm", "cell": {"a": 4.015, "b": 27.756, "c": 3.866}, "sites": [["Y", "2a", 0, 0, 0], ["Y", "4i", 0, 0.3857, 0], ["Y", "4j", 0, 0.1967, 0.5], ["Ni", "4i", 0, 0.2761, 0], ["Ni", "4j", 0, 0.0884, 0.5], ["Ni", "4j", 0, 0.4586, 0.5]]}}, "values": {"formation_energy_eV_per_atom": -0.367, "energy_above_hull_meV_per_atom": 7, "cohesive_energy_eV_per_atom": 4.78, "band_gap_eV": 0.0, "states_at_fermi_level_per_eV_per_atom": 0.71, "unenhanced_sommerfeld_coefficient_mJ_per_K2_per_mol_of_atoms": 1.67, "density_g_per_cm3": 6.24, "volume_Å3_per_atom": 19.28, "magnetic_order": "none", "dimensions_of_bonding": 3, "is_polar": false, "nearest_neighbours_Å": {"Ni–Ni": 2.27, "Y–Ni": 2.78}, "neighbours": {"Y1": "12 Ni (8 at 2.99 and 4 at 3.09 Å)", "Y2": "7 Ni (2 at 2.78, 4 at 2.86 and 1 at 3.07 Å) and 4 Y at 3.60 Å", "Y3": "7 Ni (4 at 2.87, 2 at 2.91 and 1 at 3.03 Å) and 6 Y (2 at 3.55 and 4 at 3.60 Å)", "Ni1": "2 Ni at 2.44 Å (109° apart) and 7 Y (4 at 2.87, 2 at 2.91 and 1 at 3.07 Å)", "Ni2": "2 Ni at 2.36 Å (115° apart) and 7 Y (4 at 2.86, 1 at 3.03 and 2 at 3.09 Å)", "Ni3": "3 Ni (1 at 2.27 and 2 at 2.36 Å) and 6 Y (2 at 2.78 and 4 at 2.99 Å)"}, "lowest_mixture_of_other_formulas": [{"formula": "YNi", "space_group": "Pnma", "share_of_atoms": 0.749, "formation_energy_eV_per_atom": -0.374, "structure_is_from": "the Materials Project"}, {"formula": "Y15Ni32", "space_group": "F-43m", "share_of_atoms": 0.251, "formation_energy_eV_per_atom": -0.371, "structure_is_from": "the Materials Project"}], "energy_above_that_mixture_meV_per_atom": 7}, "notes_on_the_results": {"notes": ["The relaxed crystal is itself among the listed phases, one from Alexandria.", "No lower state came from starting with parallel or opposed spins."]}, "run_times": {"relaxation_and_ground_state": ["The learned potential PET-OMat, first guess at the structure, which DFT may not use (11 atoms): 8 s on 4 vCPUs (Intel Xeon).", "r²SCAN single point, 10 runs (11 atoms): from 10 s (168 k-points, light settings) to 34 s (168 k-points, spin-polarised, light settings) on 4 vCPUs (AMD EPYC), summing to 3.4 min.", "r²SCAN single point, 4 runs (22 atoms, spin-polarised, light settings): from 24 s (90 k-points) to 31 s (98 k-points) on 16 vCPUs (AMD EPYC), summing to 1.8 min.", "r²SCAN relaxation (11 atoms, 192 k-points, 5 steps): 13 s on 16 vCPUs (AMD EPYC).", "r²SCAN single point with band energies (11 atoms, 196 k-points, bands at 200 k-points): 13 s on 16 vCPUs (AMD EPYC).", "Together these used 49 vCPU-minutes."]}}